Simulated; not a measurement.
{"formula": "MgHf12In3", "space_group": "P4/mmm", "property": "Bader charges", "method": {"name": "r²SCAN, with Bader's analysis of the density", "program": "our DFT code", "known_error": "In our tests on over 100 crystals, our DFT code's and VASP's mean charges of an element differed by 0.01 e in the median, and by about 0.3 e at most, in perchlorates, where our DFT code's match a calculation with all the electrons."}, "notes": ["Sites are numbered by element in the order of the structure's list, and are given only where an element's atoms differ by 0.05 e or more.", "A Bader charge is not an oxidation state: in a salt it's usually smaller, and in an alloy it also counts how the atoms share the space.", "Our own script averages the atoms' charges, and gives any maximum of the density on a bond between two like atoms of a non-metal or metalloid to those atoms.", "Electrons between the atoms, as in an electride, count as an atom's unless the density has a maximum there.", "The values leave out spin–orbit coupling."], "values": {"mean_charges_e": {"Mg": 1.48, "Hf": 0.2, "In": -1.28}, "charges_of_unlike_sites_e": {"Hf1": -0.39, "Hf2": 0.43, "Hf3": 0.41, "Hf4": -0.04, "Hf5": 0.42}, "mean_basin_volumes_Å3": {"Mg": 6.1, "Hf": 21.6, "In": 26.2}}, "structure": {"cell": {"a": 4.415, "c": 17.668}, "sites": [["Mg", "1a", 0, 0, 0], ["Hf", "1c", 0.5, 0.5, 0], ["Hf", "1d", 0.5, 0.5, 0.5], ["Hf", "2h", 0.5, 0.5, 0.2509], ["Hf", "4i", 0, 0.5, 0.125], ["Hf", "4i", 0, 0.5, 0.3751], ["In", "1b", 0, 0, 0.5], ["In", "2g", 0, 0, 0.2496]], "relaxed_in": "r²SCAN", "starting_structure": "a calculated one from the Alexandria database"}, "ground_state": {"method": "r²SCAN", "program": "our DFT code", "energy_above_hull_meV_per_atom": 27, "magnetic_order": "none"}, "run_times": {"this_property": ["Our DFT code, r²SCAN single point with Bader charges (16 atoms, 676 k-points): 68 s on 16 vCPUs (Intel Xeon)."]}}